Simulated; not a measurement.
{"formula": "ThIr2Si2", "space_group": "P4/nmm", "property": "surface energy and work function", "of": {"face": "(1 1 2)", "termination": "IrSi, with Th2Ir2Si2 at 0.62 Å beneath it as cut"}, "method": {"name": "r²SCAN on a slab", "program": "dft", "known_error": "In our r²SCAN tests, work functions were 0.2 eV too low on average and up to 0.7 (37 faces of 16 crystals), and five elements' mean surface energies within 21% of measurement; compounds' are untested."}, "notes": ["The surface stress is rough: in our test on one face of a metal, it went from 0.8 to 1.9 N/m with the mesh and the thickness.", "The cut breaks 11.7 Ir–Si (2.44 to 2.46 Å), 11.7 Th–Ir (3.18 to 3.29 Å), 11.7 Th–Si (3.19 to 3.21 Å) and 2.9 Ir–Ir (2.96 Å) bonds per nm², for the two new faces together.", "The slab is bare and stoichiometric. A learned potential (PET-OMat) chose its cut and starting positions, from which r²SCAN relaxed it. A reconstruction may have been missed, and no other thickness was tried.", "The values leave out spin–orbit coupling."], "values": {"surface_energy_J_per_m2": 1.72, "work_function_eV": 4.06, "tensile_surface_stress_averaged_over_directions_N_per_m": 1.5, "outer_atoms_move_out_from_slab_middle_A": {"Si": -0.06, "Ir": -0.15}}, "structure": {"origin_choice": 2, "cell": {"a": 4.18, "c": 9.923}, "sites": [["Th", "2c", 0.25, 0.25, 0.2567], ["Ir", "2a", 0.75, 0.25, 0], ["Ir", "2c", 0.25, 0.25, 0.6263], ["Si", "2b", 0.75, 0.25, 0.5], ["Si", "2c", 0.25, 0.25, 0.8701]], "relaxed_in": "r²SCAN", "starting_structure": "a calculated one from the Materials Project", "slab": {"atoms": 50, "thickness_A": 12.7, "surface_cell": {"a": 5.91, "b": 11.55, "gamma": 90.0}}}, "ground_state": {"method": "r²SCAN", "program": "dft", "energy_above_hull_meV_per_atom": 0, "magnetic_order": "none"}, "run_times": {"this_property": ["The learned potential PET-OMat, first guess at the structure, which DFT may not use (10 atoms): 9 s on 4 vCPUs (AMD EPYC).", "The learned potential PET-OMat, screening and relaxations of candidate slabs, 3 runs (at most 112 atoms): from 31 s (1 face) to 6.1 min (13 faces) on 16 vCPUs (AMD EPYC), summing to 7.7 min.", "r²SCAN relaxation in a fixed cell (50 atoms, 28 k-points, cell with vacuum, 7 steps): 6 s on one H100 GPU.", "r²SCAN relaxation in a fixed cell, 2 runs (cell with vacuum, 6 steps): 2.0 min (30 atoms, 36 k-points) and 2.2 min (20 atoms, 81 k-points) on 4 vCPUs.", "r²SCAN single point (50 atoms, 50 k-points, cell with vacuum): 4 s on one H100 GPU.", "r²SCAN single point (10 atoms, 1,300 k-points): 26 s on 16 vCPUs (AMD EPYC).", "r²SCAN single point, 4 runs: from 24 s (10 atoms, 1,183 k-points) to 4.4 min (30 atoms, 78 k-points, cell with vacuum) on 4 vCPUs, summing to 6.3 min.", "Together these used 2.9 vCPU-hours and 11 s of an H100.", "These runs were for 3 cuts of its faces together."]}}